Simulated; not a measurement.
{"formula": "Ti10Ga6N", "space_group": "P-31m", "property": "Raman spectrum", "method": {"name": "harmonic modes at Γ, from force constants by displacements in r²SCAN", "program": "The DFT code, with our own scripts for the modes and their symmetries", "known_error": "In our tests on 8 metals, half of 23 measured Raman lines were met within 2.1%, but three were 13 to 15% off."}, "notes": ["Only a few kinds of bond are examined in naming a mode's motion, so it may also stretch others.", "The lines' areas aren't calculated.", "Scattering by magnons is left out.", "The k-points can move a metal's low modes far: in our tests a denser mesh raised one by half in one metal, and made a large imaginary one real in another.", "The remaining notes are on the crystal's structure and ground state.", "r²SCAN can give a metal moments that are too large, or that the real one lacks, and can choose the wrong order."], "caution": "Some of these results are doubtful; see the notes after them.", "values": {"lines_allowed_by_symmetry": 12, "strongest_line_cm-1": null, "strongest_line_percent_of_area": null, "strongest_line_efficiency_1e-9_per_cm_per_sr": null, "total_efficiency_1e-9_per_cm_per_sr": null, "lines": [{"frequency_cm-1": 55, "symmetry": "Eg", "kinetic_energy_and_motion": "Ga 65%, Ti 35%"}, {"frequency_cm-1": 134, "symmetry": "Eg", "kinetic_energy_and_motion": "Ga 65%, Ti 35%"}, {"frequency_cm-1": 147, "symmetry": "A1g", "kinetic_energy_and_motion": "Ga 91%"}, {"frequency_cm-1": 152, "symmetry": "Eg", "kinetic_energy_and_motion": "Ti 95%; turns Ti₆N groups"}, {"frequency_cm-1": 182, "symmetry": "Eg", "kinetic_energy_and_motion": "Ti 86%; stretches Ti–N antisymmetrically"}, {"frequency_cm-1": 191, "symmetry": "A1g", "kinetic_energy_and_motion": "Ga 91%"}, {"frequency_cm-1": 193, "symmetry": "Eg", "kinetic_energy_and_motion": "Ga 53%, Ti 47%"}, {"frequency_cm-1": 216, "symmetry": "A1g", "kinetic_energy_and_motion": "Ti 84%, Ga 16%; bends Ti₆N groups"}, {"frequency_cm-1": 249, "symmetry": "Eg", "kinetic_energy_and_motion": "Ti 67%, Ga 33%"}, {"frequency_cm-1": 264, "symmetry": "Eg", "kinetic_energy_and_motion": "Ti 66%, Ga 34%"}, {"frequency_cm-1": 282, "symmetry": "Eg", "kinetic_energy_and_motion": "Ti 70%, Ga 30%"}, {"frequency_cm-1": 298, "symmetry": "A1g", "kinetic_energy_and_motion": "Ti 98%; stretches Ti–N symmetrically"}], "optical_modes_by_where_symmetry_allows_them": {"Raman": "4A1g + 8Eg", "infrared": "6A2u + 8Eu", "neither Raman nor infrared": "2A1u + 4A2g"}}, "structure": {"cell": {"a": 7.562, "c": 5.277}, "sites": [["Ti", "2c", "1/3", "2/3", 0], ["Ti", "2d", "1/3", "2/3", 0.5], ["Ti", "6k", 0.2298, 0, 0.2375], ["Ga", "6k", 0.3999, 0, 0.7446], ["N", "1a", 0, 0, 0]], "relaxed_in": "r²SCAN", "starting_structure": "a guess, made by putting other elements into another crystal's structure, and relaxing or resizing it with learned potentials"}, "ground_state": {"method": "r²SCAN", "program": "dft", "energy_above_hull_meV_per_atom": 4, "magnetic_order": "ferromagnetic"}, "notes_on_the_results": {"notes": ["In r²SCAN the crystal has no gap, so any laser would be in resonance.", "A separate calculation of its harmonic spectrum, by frozen waves, found no imaginary mode at its own wavevectors."]}, "run_times": {"this_property": ["r²SCAN finite-difference Γ-point phonons with their ground state (17 atoms, 490 k-points, spin-polarised): 36 min on 16 vCPUs (Intel Xeon)."]}}